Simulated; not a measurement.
{"formula": "MgFeV(P2O7)2", "space_group": "P1", "property": "spontaneous polarisation and its reversal", "method": {"name": "r²SCAN+U (U = 2.5 eV on Fe and 1 eV on V), with a search for a non-polar structure from which the Berry phase could be followed, at 0 K", "program": "The DFT code, with our own scripts for that search", "known_error": "The error of these figures isn't known, since our tests against measurement counted no such run."}, "notes": ["References were sought only in the crystal's primitive cell. An antipolar order that needs a larger cell wasn't tried, and could lie far lower, even below the crystal.", "The remaining notes are on the crystal's structure and ground state.", "In our tests on oxides, the gap in r²SCAN with a U missed measured ones by 0.5 eV on average, and was about as often too wide as too narrow.", "r²SCAN+U can choose the wrong magnetic order, or give one to a crystal that really has none."], "caution": "Some of these results are doubtful; see the notes after them.", "values": {"spontaneous_polarisation_μC_per_cm2": null, "switching_barrier_upper_bound_meV_per_atom": null, "polar_well_depth_upper_bound_meV_per_atom": null, "ideal_switching_field_upper_bound_MV_per_cm": null}, "structure": {"cell": {"a": 4.85, "b": 6.878, "c": 8.245, "alpha": 90.44, "beta": 90.91, "gamma": 109.18}, "sites": [["Mg", "1a", -0.0012, 0.0039, -0.0023], ["Fe", "1a", 0.5796, 0.5604, 0.8564], ["V", "1a", 0.0235, 0.0294, 0.3794], ["P", "1a", 0.0252, 0.3906, 0.0886], ["P", "1a", 0.1947, 0.8153, 0.6845], ["P", "1a", 0.4203, 0.7914, 0.1873], ["P", "1a", 0.6094, 0.2113, 0.5907], ["O", "1a", 0.0719, 0.807, 0.516], ["O", "1a", 0.2034, 0.912, 0.1806], ["O", "1a", 0.202, 0.3418, 0.9485], ["O", "1a", 0.2371, 0.5541, 0.2097], ["O", "1a", 0.346, 0.6591, 0.7116], ["O", "1a", 0.4209, 0.2051, 0.4414], ["O", "1a", 0.4269, 0.0407, 0.7188], ["O", "1a", 0.5723, 0.8065, 0.0234], ["O", "1a", 0.6257, 0.8425, 0.3301], ["O", "1a", 0.6845, 0.4074, 0.6909], ["O", "1a", 0.7864, 0.4704, 0.0348], ["O", "1a", 0.8826, 0.1596, 0.5549], ["O", "1a", 0.9205, 0.1899, 0.1817], ["O", "1a", 0.9702, 0.8071, 0.8181]], "relaxed_in": "r²SCAN+U (U = 2.5 eV on Fe and 1 eV on V)", "starting_structure": "a calculated one from the Alexandria database"}, "ground_state": {"method": "r²SCAN+U", "program": "dft", "energy_above_hull_meV_per_atom": 27, "magnetic_order": "ferrimagnetic"}, "notes_on_the_results": {"notes": ["Those differ slightly, which adds to the error of any difference between the runs, and can by itself fail a check.", "No polarisation or barrier is given. The reference is a non-polar structure halfway to the reversed crystal, but the electrons' state and its Berry phase couldn't be followed smoothly to it. Each atom is taken straight to a nearby place of its kind in the reversed copy, so routes on which a group turns far, and most on which layers slide, aren't tried.", "Relaxed with its symmetry held, the reference has space group P-1, and came out 10.1 meV per atom above the crystal.", "With its own axes and origin, it has a = 4.765 Å, b = 6.916 Å, c = 7.681 Å, alpha = 88.55°, beta = 88.16° and gamma = 71.87°, with Mg at 1a (0, 0, 0), Fe at 1e (0.5, 0.5, 0), V at 1b (0, 0, 0.5), P at 2i (0.0395, 0.3829, 0.2454), P at 2i (0.3943, 0.1902, 0.7359), O at 2i (0.0596, 0.24, 0.3964), O at 2i (0.0781, 0.6861, 0.9194), O at 2i (0.1831, 0.0619, 0.7512), O at 2i (0.2033, 0.4176, 0.6954), O at 2i (0.3255, 0.4301, 0.2093), O at 2i (0.3948, 0.8566, 0.4169) and O at 2i (0.4543, 0.8032, 0.0911).", "This reference did relax, but we give no depth for the polar well where a calculation on its route failed or is in doubt.", "With a U this crystal's electrons have several states, which weren't searched again in the reference. That could therefore lie lower, so its energy, the well's depth and the field aren't given as values. Where a reference slides back into the crystal, it is relaxed again from a symmetric filling of the orbitals, which can leave it tens of meV per atom too high."]}, "run_times": {"this_property": ["r²SCAN+U relaxation, 3 runs (21 atoms, spin-polarised): from 28 s (84 k-points, 2 steps) to 61 s (48 k-points, 12 steps) on 16 vCPUs (AMD EPYC), summing to 2.5 min.", "r²SCAN+U single point, 2 runs (21 atoms, spin-polarised): 40 s (180 k-points) and 42 s (160 k-points) on 16 vCPUs (AMD EPYC).", "r²SCAN+U single point with band energies, 2 runs (21 atoms, 180 k-points, spin-polarised): 49 s (bands at 53 k-points) and 56 s (bands at 313 k-points) on 16 vCPUs (AMD EPYC).", "r²SCAN+U single point with Berry-phase polarisation, 9 runs (21 atoms, 96 k-points, spin-polarised): 71 s to 3.4 min each on 16 vCPUs, summing to 18 min.", "r²SCAN+U single point with Berry-phase polarisation, 3 runs (21 atoms, 96 k-points, spin-polarised): 28 to 37 s each on 16 vCPUs (AMD EPYC), summing to 94 s.", "Together these used 6.7 vCPU-hours."]}}